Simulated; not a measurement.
{"formula": "NiPdPt2", "space_group": "R3m", "property": "band gap", "method": {"name": "HSE06, without phonons or spin–orbit coupling", "program": "dft", "known_error": "In our tests HSE06 closed several narrow gaps, of up to 0.3 eV, and an optical one of 0.75 eV. A zero can also be false where the real crystal has a lower symmetry."}, "notes": ["The remaining notes are on the crystal's structure and ground state.", "r²SCAN can give a metal moments that are too large, or that the real one lacks, and can choose the wrong order."], "values": {"band_gap_eV": 0.0}, "structure": {"cell": {"a": 2.733, "c": 26.579}, "sites": [["Ni", "3a", 0, 0, 0], ["Pd", "3a", 0, 0, 0.167], ["Pt", "3a", 0, 0, 0.4107], ["Pt", "3a", 0, 0, 0.5894]], "relaxed_in": "r²SCAN", "starting_structure": "a calculated one from the Alexandria database"}, "ground_state": {"method": "r²SCAN", "program": "dft", "energy_above_hull_meV_per_atom": 9, "band_gap_eV": 0.0, "band_gap_with_spin_orbit_eV": 0.0, "magnetic_order": "ferromagnetic"}, "notes_on_the_results": {"notes": ["Neither spin has a gap at the Fermi level in HSE06.", "The remaining notes are on the crystal's structure and ground state.", "The crystal lies 9 meV per atom above another structure of this formula, one from Alexandria in space group P4/mmm."]}, "run_times": {"this_property": ["HSE06 single point with band energies (4 atoms, 256 k-points, bands at 9 k-points, spin-polarised): 52 s on 16 vCPUs (Intel Xeon).", "HSE06 single point (4 atoms, 256 k-points, spin-polarised): 11 s on 16 vCPUs (AMD EPYC).", "Together these used 17 vCPU-minutes."]}}